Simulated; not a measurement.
{"formula": "SrSnV2O8", "space_group": "C2/c", "property": "point defect", "of": {"defect": "V on Sn's site"}, "method": {"name": "DD-RSH-CAM supercell at one k-point, with the atoms held where r²SCAN left them after a search in PBEsol, and corrected for its size", "program": "VASP 6.6.1, with our DFT code for the band gap and the permittivities, and pydefect 0.10.1 for the correction"}, "notes": ["Charges from +1 to −3 were calculated, in a supercell of 96 atoms whose images lie 10.3 Å apart. There, at one mean-value k-point, away from Γ, VASP relaxed 25 defect structures with PBEsol, and then, with r²SCAN, the best at each charge that the defect held. A relaxation stops, often at its first step in the second functional, once it is predicted to gain under 4 meV more in the first or 8 meV in the second, and that gain is counted. One that runs out of steps may have up to 50 meV left. The size correction (after Kumagai and Oba) uses a static permittivity of 7.3 to 10.4 by axis.", "The remaining notes are on the crystal's structure and ground state.", "In our tests on thirteen oxides of pentavalent V, the gap in r²SCAN was from 13% narrower than the measured one to 30% wider, and more often wider."], "caution": "Some of these results are doubtful; see the notes after them.", "values": {"stable_charges": null, "transition_levels": null}, "structure": {"cell": {"a": 16.718, "b": 5.669, "c": 8.583, "beta": 118.91}, "sites": [["Sr", "4e", 0, 0.6724, 0.25], ["Sn", "4c", 0.25, 0.25, 0], ["V", "8f", 0.1404, 0.2327, 0.2611], ["O", "8f", 0.0396, 0.2804, 0.087], ["O", "8f", 0.1375, 0.0408, 0.8557], ["O", "8f", 0.1589, 0.4722, 0.4033], ["O", "8f", 0.2254, 0.2254, 0.2083]], "relaxed_in": "r²SCAN", "starting_structure": "a guess, made by putting other elements into another crystal's structure, and relaxing or resizing it with learned potentials"}, "ground_state": {"method": "r²SCAN", "program": "our DFT code", "energy_above_hull_meV_per_atom": 0, "magnetic_order": "none"}, "notes_on_the_results": {"notes": ["VASP then ran DD-RSH-CAM on six of the defect's structures and on the perfect cell, with the atoms held. Those are the states that were stable in r²SCAN or might become so, with any other spin that lay lowest in PBEsol but that neither of the two could hold, and the hybrid hasn't tested any other charge. The valence-band top is the perfect cell's highest level, moved by r²SCAN's step from its k-point to the true top, and the gap of 6.9 eV is DD-RSH-CAM's by our DFT code. These values leave out spin–orbit coupling, which hardly changes the ground state's gap. DD-RSH-CAM's share of exact exchange falls from 100% at short range to 29% at long range, which is the inverse of the crystal's electronic permittivity, and is half way between at 0.4 Å. Where a band edge is made of d levels whose shell isn't full, DD-RSH-CAM's gap can be far too wide: by 1 to 3 eV in the monoxides from MnO to NiO (Liu et al., 2020, J. Phys.: Condens. Matter 32, 015502). In our tests it is 0.7 eV too wide in TiO₂, whose shell is empty, and in LiCoO₂, whose cobalt has no moment, it is 6.5 eV where HSE06 gives 4.2.", "Its levels in DD-RSH-CAM aren't settled, since not every run finished soundly.", "Counting from the valence-band top, the study from r²SCAN's energies, in HSE06's gap of 4.9 eV, has (+1/0) at 2.31 eV; (0/−1) at 3.36 eV; (−1/−2) at 4.52 eV. That puts (+1/0) 2.54 eV, (0/−1) 1.50 eV and (−1/−2) 0.33 eV below HSE06's conduction-band bottom.", "These further numbers aren't settled. By DD-RSH-CAM's own states, at +1, 0, −1 and −3, (+1/0) lies 1.55 eV above the valence-band top, (0/−1) lies 2.84 eV below the conduction-band bottom and (−1/−3) lies 0.11 eV below the conduction-band bottom."], "on_the_method": {"known_error": "This sort of defect wasn't checked systematically, but donors' levels deeper than 0.1 eV were 0.4 eV from measured ones on average, and anion vacancies' 0.2 eV."}}, "run_times": {"this_property": ["Our DFT code, r²SCAN DFPT permittivity and Born charges with their ground state (24 atoms, 24 k-points, further k-points of its own for the field's response): 20 s on 16 vCPUs (AMD EPYC).", "Our DFT code, RPA@r²SCAN dielectric matrix at one q-point with its ground state (24 atoms, 3 k-points, 1,485 empty bands, 150 eV screening cutoff): 46 s on 16 vCPUs (Intel Xeon).", "Our DFT code, DD-RSH-CAM single point (24 atoms, 16 k-points): 53 s on 16 vCPUs (AMD EPYC).", "Our DFT code, DD-RSH-CAM's screened stand-in single point with band energies (24 atoms, 16 k-points, bands at 2 k-points): 96 s on 16 vCPUs (Intel Xeon).", "Our DFT code, HSE06 single point with band energies (24 atoms, 16 k-points, bands at 2 k-points): 61 s on 16 vCPUs (Intel Xeon).", "Our DFT code, r²SCAN single point with band energies (24 atoms, 60 k-points, bands at 4 k-points): 9 s on 16 vCPUs (Intel Xeon).", "Our DFT code, r²SCAN DFPT Γ-point phonons, permittivity and Born charges with their ground state (24 atoms, 24 k-points, further k-points of its own for the field's response): 54 s on 16 vCPUs (Intel Xeon).", "pydefect, finite-size charge corrections, 30 runs: 2 to 5 s each on 4 vCPUs, summing to 78 s.", "Its runs, timed or not, include those on the perfect crystal, and the semilocal search for the defect's structures."]}}